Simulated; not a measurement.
{"formula": "La5ZnSi2", "space_group": "I4/mcm", "property": "a calculation that gave no result", "of": {"calculation": "magnetocrystalline anisotropy", "settings": {"functional": "r2SCAN", "self-consistent": false}}, "method": {"name": "magnetocrystalline anisotropy, for the crystal as relaxed in r²SCAN", "program": "dft"}, "caution": "The crystal's structure or ground state is in some doubt; see the notes after the results.", "structure": {"cell": {"a": 7.987, "c": 14.512}, "sites": [["La", "4c", 0, 0, 0], ["La", "16l", 0.1802, 0.6802, 0.1446], ["Zn", "4a", 0, 0, 0.25], ["Si", "8h", 0.3889, 0.8889, 0]], "relaxed_in": "r²SCAN", "starting_structure": "a calculated one from the Alexandria database"}, "ground_state": {"method": "r²SCAN", "program": "dft", "energy_above_hull_meV_per_atom": 25, "magnetic_order": "ferromagnetic", "kind_of_order_is_decided_in_this_method": false}, "notes_on_the_results": {"notes": ["The anisotropy is not settled, since the spins' response to spin–orbit coupling could not be solved.", "The remaining notes are on the crystal's structure and ground state.", "The magnetic order is undecided, since the lowest states are too close to rank with confidence. DFT often gives a metal weak moments that the real one lacks, so this one's may not be real."]}, "run_times": {"this_calculation": ["r²SCAN single point with force-theorem magnetic anisotropy, stopped by an error, 2 runs (16 atoms, 5×5×5 k-mesh, spin-polarised): 76 s to 3.0 min each on 16 vCPUs (AMD EPYC)."]}}